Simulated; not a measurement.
{"subject": "A step of wet etching: the Ge–H bond of GeH₃–H, attacked in water by ClO⁻, as an oxidant, with 3 further water molecules", "context": "The molecule can be a dissolved product of etching. The etchant is met in alkaline hypochlorite. Clusters and etchants are crossed systematically, so this needn't be a workable etch, and one step's rate isn't a film's etch rate.", "cluster_smiles": "[GeH3:1][H:2]", "etchant_smiles": "[O-:3][Cl:4]", "numbered_atoms": "1 is the centre, 2 leaves it, and 3 or an atom like it attacks, and parts from 4. Protons on N, O, S and halogens are free to move, so the names are of the starting forms.", "total_charge": -1, "method": {"search": "A learned potential (OrbMol-v2), with a correction for the solvent that we fitted to DFT, searched at random for the complexes, intermediates and saddles, with protons passing directly or by way of the other molecules. It kept only paths on which the named etchant breaks the named bond, though a water may bind the centre too, and which leave the cluster's other bonds whole. So an attack by another of the molecules, on another bond or on a capping group may be faster. Most of that search ran on a quicker network that we taught to copy the potential, which then refined the lowest. All structures are closed shells, so no path by way of radicals, or of the solid's own electrons and holes, was searched.", "structures_and_vibrations": "B3LYP-D4 in PySCF, in a C-PCM continuum of water with SMD's radii (but at least 2 Å for metals), then converged the lowest candidates, followed each saddle downhill to both its ends by relaxations in short steps, and gave the vibrations, by differences of its forces. Its basis is def2-SVP on H to F, and def2-TZVP on heavier atoms without the main groups' f functions, with diffuse functions on N, chalcogens and halogens. Every structure, vibration and energy here is from DFT or beyond. ", "energies": "Final energies are single points by PySCF, in the def2-TZVPD basis with density fitting, in SMD's continuum of water at 25 °C, with SMD18's radii for Br and I and at least 2 Å for each metal. Elements past Kr have def2's scalar-relativistic core potentials, and there is no other relativity, no spin–orbit coupling and no counterpoise correction. The second continuum is C-PCM, with 1.2 times the van der Waals radii (1.32 Å for H, and at least 2.4 Å for metals) and no surface tensions. The values in a vacuum are on the same structures. There most ions with two or more negative charges don't bind their last electrons, which only the basis holds in. CCSD(T) is a composite estimate of its basis limit in a vacuum, with ωB97M-V's solvation energy added: Hartree–Fock in quadruple zeta, MP2's correlation extrapolated from triple and quadruple zeta (both by PySCF), and Psi4's DLPNO-CCSD(T) less its local MP2 in triple zeta, with its normal cut-offs, but for a tight one on pairs and looser ones on triples. The bases are jun-cc-pV(n+d)Z for H, B to F and Al to Cl, cc-pwCVnZ for the d block, and aug-cc-pwCVnZ less its highest diffuse shell for the heavier p block, with core potentials from Cu on. The d block's outer cores and the heavier p block's d shells are correlated, and other cores are frozen. On 14 small reactions of ours, the local approximation was 0.014 eV (0.6% of their mean size) from canonical CCSD(T) on average, and at most 0.04 eV (3%), and bound every complex a little too weakly.", "charges_and_bond_orders": "Charges, Wiberg's bond orders (both in intrinsic atomic orbitals) and frontier levels are ωB97M-V's in SMD. Atoms are numbered by their lines in that point's own structure, and angles are in degrees.", "free_energies": "A free energy adds to each method's energy the zero-point and thermal terms of a rigid rotor and harmonic oscillator, with Grimme's free-rotor entropy for soft modes, at 1 mol/L. Each state is the lowest arrangement that was found for it, with no symmetry number or entropy of conformers, so values are for one bond. Changes of conformer and of hydrogen bonds, the moves of protons away from an intermediate's centre or within the reactants' and products' complexes, and a metal's uptake of water are all taken to be fast.", "barriers_and_rates": "The barrier is the largest rise in free energy along the path, from the separate reactants, their complex, or any intermediate that is reached before that rise's top. B3LYP-D4, with estimated thermal terms, judges which minima off the path are so reached. But where such a minimum seemed deep enough to raise the barrier, and its way in lay within about 30 kJ/mol of that top, ωB97M-V at 25 °C settles it for all methods. Every method's barrier is along the path that is lowest by ωB97M-V, which needn't be its own lowest. Rates are Eyring's, with no tunnelling or recrossing. The continuum is that of pure water at 25 °C at every temperature, which is a rough stand-in for a hot or concentrated bath, and its own entropy is counted in the energy. Bringing molecules together costs a gas's entropy here, so a barrier from the separate reactants probably grows too fast with temperature, by roughly 15 kJ/mol in 100 K, and these rates give no reliable activation energy."}, "known_errors": "These calculations missed their check against measurements, in every method. On 31 measured rates of molecules in water, ωB97M-V's barriers are 13 kJ/mol (17%) off on average, which is over a hundredfold in rate. It orders 49 of 53 clearly different pairs of molecules' rates rightly, but its differences are about as far off as the measured ones are large. Against 19 etch rates of Si, Ge and their compounds, each taken as one site's barrier, it's 27 kJ/mol (30%) off, and orders only 16 of 21 clear pairs rightly, so it doesn't predict selectivities. Its 22 activation energies are 30 kJ/mol (51%) too low on average. No molecule tested an oxidation, fluoride's attack on Si, or any bond of Si or Ge but Si–O, and nothing tested HfO₂, ZrO₂, a low-k film or any III–V compound but AlN. For bonds of Ge, ωB97M-V rightly makes SiGe slower than Si in TMAH, but with a barrier 40 kJ/mol (46%) too high. That of Ge in H₂O₂ is 57 (83%) too high, which wrongly makes it slower than Si there, though it really etches far faster. The products' complex is the lowest oxidised form that was found, which may lie further steps beyond the last saddle. The search sought only the transfer of the oxidant's O, and not of its Cl, which may be much faster. In our own tests, three new searches in place of the one, with an earlier and less thorough way of following them up, moved 102 barriers by 4 kJ/mol (6%) on average, 13 of them by over 10, and by at most 26. Converging and vibrating the structures again in a triple-zeta basis on every atom moved 21 smaller cases' barriers by 1.2 kJ/mol (1.4%) on average, and by at most 4. The forces leave out the grid's response. Adding it, on a finer grid, moved 34 structures' free energies by 0.3 kJ/mol on average (0.4% of a typical barrier), and by at most 3.", "separate_reactants": {"about": "The zero of every level is the cluster alone at 1 mol/L, and the etchant together with its waters at 1 mol/L, each in the continuum.", "cluster": {"centre": "Ge1", "centre's_charge": 0.4, "centre's_neighbours": [{"atoms": "Ge1–H2", "group": "H, which leaves", "length_ang": 1.539, "bond_order": 0.97, "charge": -0.1}, {"atoms": "Ge1–H3", "group": "H", "length_ang": 1.539, "bond_order": 0.97, "charge": -0.1, "angle_from_the_leaving_atom": 110}, {"atoms": "Ge1–H4", "group": "H", "length_ang": 1.539, "bond_order": 0.97, "charge": -0.1, "angle_from_the_leaving_atom": 109}, {"atoms": "Ge1–H5", "group": "H", "length_ang": 1.539, "bond_order": 0.97, "charge": -0.1, "angle_from_the_leaving_atom": 109}], "highest_filled_eV": -11.562, "lowest_empty_eV": 1.465}, "etchant_with_its_waters": {"molecules": "OCl⁻ + 3 H₂O", "highest_filled_eV": -9.177, "imaginary_modes_counted_as_real_per_cm": ["35i"]}}, "mechanism": "oxidation in one step", "lowest_path_found": [{"point": "the reactants' complex", "molecules": "OCl⁻ + GeH₄ + 3 H₂O", "free_energy_at_25_C_kJ_per_mol": {"ωB97M-V": 27.4, "PBE0-D3(BJ)": 26.0, "r²SCAN-D4": 27.1, "LC-ωPBE-D3(BJ)": 27.5, "CCSD(T)": 27.8, "ωB97M-V in C-PCM": 36.5}, "energy_without_thermal_terms_by_ωB97M-V_kJ_per_mol": -15.0, "centre": "Ge1", "centre's_charge": 0.39, "centre's_neighbours": [{"atoms": "Ge1–H2", "group": "H, which leaves", "length_ang": 1.538, "bond_order": 0.97, "charge": -0.1}, {"atoms": "Ge1–H8", "group": "H", "length_ang": 1.538, "bond_order": 0.97, "charge": -0.1, "angle_from_the_leaving_atom": 110}, {"atoms": "Ge1–H9", "group": "H", "length_ang": 1.539, "bond_order": 0.97, "charge": -0.1, "angle_from_the_leaving_atom": 110}, {"atoms": "Ge1–H10", "group": "H", "length_ang": 1.54, "bond_order": 0.97, "charge": -0.09, "angle_from_the_leaving_atom": 109}]}, {"point": "saddle 1", "what": "Between the two ends of its descents, Ge1–O3 forms, H2–O3 forms, Ge1–H2 breaks and O3–Cl4 breaks.", "unstable_mode_per_cm": "656i", "that_mode_mostly_changes": ["H2–O3", "Ge1–H2"], "free_energy_at_25_C_kJ_per_mol": {"ωB97M-V": 134.8, "PBE0-D3(BJ)": 107.4, "r²SCAN-D4": 80.7, "LC-ωPBE-D3(BJ)": 160.7, "CCSD(T)": 124.3, "ωB97M-V in C-PCM": 131.9}, "energy_without_thermal_terms_by_ωB97M-V_kJ_per_mol": 87.7, "centre": "Ge1", "centre's_charge": 0.41, "centre's_neighbours": [{"atoms": "Ge1–H2", "group": "H, which leaves", "length_ang": 1.656, "bond_order": 0.62, "charge": 0.06}, {"atoms": "Ge1–O3", "group": "O(Cl)", "length_ang": 2.868, "bond_order": 0.16, "charge": -0.68, "hydrogen_bonds_accepted": 2, "angle_from_the_leaving_atom": 12}, {"atoms": "Ge1–H8", "group": "H", "length_ang": 1.541, "bond_order": 0.96, "charge": -0.09, "angle_from_the_leaving_atom": 107}, {"atoms": "Ge1–H9", "group": "H", "length_ang": 1.541, "bond_order": 0.96, "charge": -0.09, "angle_from_the_leaving_atom": 107}, {"atoms": "Ge1–H10", "group": "H", "length_ang": 1.536, "bond_order": 0.97, "charge": -0.09, "angle_from_the_leaving_atom": 109}], "other_changing_bonds": [{"atoms": "H2–O3", "length_ang": 1.29, "bond_order": 0.33}, {"atoms": "O3–Cl4", "length_ang": 2.022, "bond_order": 0.64}]}, {"point": "the products' complex", "molecules": "GeH₄O + Cl⁻ + 3 H₂O", "free_energy_at_25_C_kJ_per_mol": {"ωB97M-V": -318.9, "PBE0-D3(BJ)": -314.8, "r²SCAN-D4": -315.0, "LC-ωPBE-D3(BJ)": -316.5, "CCSD(T)": -321.2, "ωB97M-V in C-PCM": -321.7}, "energy_without_thermal_terms_by_ωB97M-V_kJ_per_mol": -387.4, "centre": "Ge1", "centre's_charge": 0.82, "centre's_neighbours": [{"atoms": "Ge1–H2", "group": "H(O), which leaves", "length_ang": 4.208, "bond_order": 0, "charge": 0.41}, {"atoms": "Ge1–O6", "group": "OH", "length_ang": 1.827, "bond_order": 0.73, "charge": -0.86, "hydrogen_bonds_accepted": 1}, {"atoms": "Ge1–H8", "group": "H", "length_ang": 1.538, "bond_order": 0.93, "charge": -0.12}, {"atoms": "Ge1–H9", "group": "H", "length_ang": 1.533, "bond_order": 0.95, "charge": -0.1}, {"atoms": "Ge1–H10", "group": "H", "length_ang": 1.538, "bond_order": 0.94, "charge": -0.11}]}], "barrier": {"at_25_C_kJ_per_mol": {"ωB97M-V": 134.8, "PBE0-D3(BJ)": 107.4, "r²SCAN-D4": 80.7, "LC-ωPBE-D3(BJ)": 160.7, "CCSD(T)": 124.3, "ωB97M-V in C-PCM": 131.9}, "range_over_the_methods_kJ_per_mol": 80.0, "that_range_as_percent_of_ωB97M-V's_barrier": 59, "by_ωB97M-V_it_runs": "from the separate reactants to saddle 1", "its_parts_by_ωB97M-V_kJ_per_mol": {"energy_in_a_vacuum": 67.2, "the_continuum": 20.5, "zero_point_energy": 1.8, "thermal_enthalpy": -1.8, "minus_T_times_entropy": 47.2}, "the_same_rise_by_the_structures'_B3LYP-D4_kJ_per_mol": 96.4}, "rates": [{"celsius": 25, "barrier_by_ωB97M-V_kJ_per_mol": 134.8, "log10_of_the_rate_per_second_with_1_mol_per_L_of_etchant": {"ωB97M-V": -10.8, "PBE0-D3(BJ)": -6.0, "r²SCAN-D4": -1.3, "LC-ωPBE-D3(BJ)": -15.4, "CCSD(T)": -9.0, "ωB97M-V in C-PCM": -10.3}, "log10_of_the_dilute_rate_constant_from_the_separate_reactants_by_ωB97M-V_L_per_mol_s": -10.8}, {"celsius": 80, "barrier_by_ωB97M-V_kJ_per_mol": 143.1, "log10_of_the_rate_per_second_with_1_mol_per_L_of_etchant": {"ωB97M-V": -8.3, "PBE0-D3(BJ)": -4.3, "r²SCAN-D4": -0.3, "LC-ωPBE-D3(BJ)": -12.1, "CCSD(T)": -6.8, "ωB97M-V in C-PCM": -7.9}}], "net_reaction": {"about": "That bond's reaction with the neutral reagent, between separate molecules in the continuum with no explicit water, each at 1 mol/L but for water, which is pure. The path's own products may differ from these, as by taking up water. Against eight measured equilibria, ωB97M-V's net reactions are 28 kJ/mol (109%) too favourable for the four in which HF replaces a borate's OH, and 6 (47%) off on average for the rest.", "smiles": "OCl + [GeH4] >> Cl + [OH][GeH3]", "free_energy_at_25_C_kJ_per_mol": {"ωB97M-V": -271.1, "PBE0-D3(BJ)": -267.6, "r²SCAN-D4": -269.4, "LC-ωPBE-D3(BJ)": -275.9, "CCSD(T)": -275.1, "ωB97M-V in C-PCM": -266.2}, "energy_without_thermal_terms_by_ωB97M-V_kJ_per_mol": -277.3}, "starts_in_the_search": 8741, "doubts": ["Some of these results are doubtful; see the notes after them."], "series": ["Ge–H, with H or SiH₃ on the centre, in which what changes is the number of SiH₃ groups on the centre", "Ge–H, with H or GeH₃ on the centre, in which what changes is the number of GeH₃ groups on the centre", "GeH₃–H with each etchant"], "structures_ang": {"the separate cluster": ["Ge 0.000 0.000 -0.001", "H 1.130 0.026 -1.045", "H -1.244 -0.674 -0.605", "H -0.348 1.440 0.415", "H 0.462 -0.792 1.236"], "the reactants' complex": ["Ge -1.899 -0.976 0.550", "H -1.217 -1.746 -0.594", "O 1.477 0.744 -0.431", "Cl 2.944 1.495 -0.853", "O 0.148 0.160 -2.660", "O 0.054 2.438 1.046", "O 2.016 -1.454 0.966", "H -0.969 -0.943 1.775", "H -2.201 0.462 0.094", "H -3.215 -1.680 0.926", "H -0.541 -0.452 -2.364", "H 0.653 0.381 -1.824", "H 0.594 1.803 0.491", "H -0.837 2.060 1.037", "H 1.818 -0.624 0.441", "H 1.175 -1.666 1.398"], "saddle 1": ["Ge -1.255 -1.028 -1.732", "H -0.613 0.469 -1.427", "O 0.053 1.314 -0.716", "Cl 1.011 2.926 0.041", "O -1.253 0.726 1.560", "O 0.763 -1.147 2.159", "O 2.080 -0.379 -0.209", "H -0.609 -1.544 -3.032", "H -2.775 -0.849 -1.909", "H -0.946 -1.967 -0.556", "H -1.238 1.508 2.131", "H -0.783 1.003 0.720", "H 1.314 -0.951 1.368", "H 0.014 -0.518 2.062", "H 1.363 0.289 -0.421", "H 2.874 0.148 -0.039"], "the products' complex": ["Ge 1.674 -0.332 -1.932", "H -1.197 2.329 -0.388", "O -1.084 1.494 0.089", "Cl 0.502 -1.971 1.714", "O -0.844 0.735 2.813", "O 1.325 0.312 -0.258", "O -2.038 -1.189 -0.101", "H 0.433 -1.095 -2.423", "H 1.944 0.935 -2.752", "H 2.905 -1.249 -1.839", "H -0.423 -0.120 2.578", "H -1.004 1.149 1.939", "H 1.137 -0.424 0.376", "H -0.167 1.175 -0.121", "H -1.869 -0.226 -0.141", "H -1.294 -1.522 0.445"]}, "notes_on_the_results": {"doubts": ["The structures' own method gives a barrier 38 kJ/mol lower, so ωB97M-V's own saddle may lie elsewhere."]}, "run_times": ["search by a learned potential (OrbMol-v2) plus a model of solvation, 2 runs (11 to 16 atoms): 164 to 1,219 s each on 16 vCPUs (AMD EPYC).", "convergence of saddles, with the descents to their ends, by B3LYP-D4 in C-PCM water, in PySCF (16 atoms): 511 s on 4 vCPUs (AMD EPYC).", "relaxation of the lowest candidates by B3LYP-D4 in C-PCM water, in PySCF, 7 runs (2 to 16 atoms): 16 to 241 s each on 4 vCPUs (AMD EPYC, Intel Xeon).", "vibrations by B3LYP-D4 in C-PCM water, in PySCF, 3 runs (16 atoms): 143 to 244 s each on 16 vCPUs (AMD EPYC, Intel Xeon).", "search by a learned potential (OrbMol-v2) plus a model of solvation, 4 runs (2 to 6 atoms): 9 to 51 s each on 4 vCPUs (AMD EPYC).", "vibrations by B3LYP-D4 in C-PCM water, in PySCF, 5 runs (2 to 11 atoms): 7 to 135 s each on 4 vCPUs (AMD EPYC).", "def2-TZVPD single points in PySCF, in four functionals in SMD water, and in ωB97M-V also in C-PCM and a vacuum, 8 runs (2 to 16 atoms): 9 to 249 s each on 4 vCPUs (AMD EPYC)."]}